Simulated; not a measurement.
{"formula": "CuMgGe2O6", "space_group": "C2/c", "property": "effective masses", "method": {"name": "r²SCAN without spin–orbit coupling or phonons, as the bare bands' conductivity masses, averaged over each edge's carriers at 300 K", "program": "The DFT code and BoltzTraP2 26.3.1", "known_error": "We have no test on magnets or on bands as narrow as its electrons' and holes', whose masses depend strongly on the functional, and whose real carriers often hop as small polarons."}, "notes": ["A carrier's mass is the harmonic mean over directions.", "The distance to the next band is the least at one k-point, among the states within 0.1 eV of the edge.", "The moments are held in their order, which a real crystal may have lost at 300 K. Another order, even of nearly the same energy, can halve or double a heavy mass.", "Coordinates of k are in the reciprocal axes of the conventional cell.", "The remaining notes are on the crystal's structure and ground state.", "r²SCAN can choose the wrong magnetic order, or give one to a crystal that really has none."], "caution": "Some of these results are doubtful; see the notes after them.", "values": {"electron_mass_mₑ": 6.8, "electron_masses_by_direction_mₑ": {"at 21° from [101]": 5.0, "along b": 5.7, "at 14° from [10−1]": 14}, "electron_density_of_states_mass_mₑ": 7.2, "effective_density_of_conduction_states_at_300_K_per_cm3": 4.9e+20, "conduction_bottom_at": "zone-boundary point k = (0, 0, 0.5)", "distance_to_the_next_conduction_band_of_its_spin_eV": 1.55, "hole_mass_mₑ": 4.7, "hole_masses_by_direction_mₑ": {"at 19° from a": 2.6, "along b": 4.5, "at 19° from the normal to the ab plane": 38}, "hole_density_of_states_mass_mₑ": 5.2, "effective_density_of_valence_states_at_300_K_per_cm3": 3e+20, "valence_top_at": "zone-boundary point k = (1, 0, 0)", "distance_to_the_next_valence_band_of_its_spin_eV": 0.54}, "structure": {"cell": {"a": 9.754, "b": 9.026, "c": 5.156, "beta": 103.87}, "sites": [["Cu", "4e", 0, 0.2335, 0.25], ["Mg", "4e", 0, 0.592, 0.25], ["Ge", "8f", 0.199, 0.093, 0.7704], ["O", "8f", 0.115, 0.2469, 0.6068], ["O", "8f", 0.1175, 0.4131, 0.1343], ["O", "8f", 0.1391, 0.0667, 0.0694]], "relaxed_in": "r²SCAN", "starting_structure": "a calculated one from the Alexandria database"}, "ground_state": {"method": "r²SCAN", "program": "dft", "energy_above_hull_meV_per_atom": 34, "magnetic_order": "antiferromagnetic"}, "notes_on_the_results": {"notes": ["The gap of these bands, 1.14 eV, is well under HSE06's, 3.72, but HSE06 can overstate the gaps of such compounds, so either may be the nearer.", "The remaining notes are on the crystal's structure and ground state.", "Without a U, the gap in r²SCAN of a compound with moments on an open d shell can be several times too narrow."]}, "run_times": {"this_property": ["r²SCAN single point with band energies, 5 runs (20 atoms, 180 k-points, spin-polarised): from 23 s (bands at 1 k-point) to 85 s (bands at 320 k-points) on 16 vCPUs (AMD EPYC), summing to 5.3 min.", "BoltzTraP2, band interpolation and Boltzmann transport (20 atoms, 4 bands, 335 irreducible k-points): 5 s on 4 vCPUs (AMD EPYC).", "Together these used 85 vCPU-minutes."]}}